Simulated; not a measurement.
{"formula": "Ba2DyNbO6", "space_group": "Fm-3m", "property": "infrared spectrum", "method": {"name": "r²SCAN, from the harmonic vibrations at Γ and the Born charges", "program": "our DFT code", "known_error": "In our tests of r²SCAN on 200 measured infrared and Raman lines of 41 crystals, half of the frequencies were within 1.6% and nine in ten within 7%, soft ones worst, but no intensity was compared with a measurement; none of those tests used our PAW files with 4f in the core."}, "notes": ["By symmetry, the optical modes are A1g + Eg + 2T2g, seen in Raman spectra alone; 4T1u, seen in infrared spectra alone; and T1g + T2u, seen in neither.", "Only a few kinds of bond are examined in naming a mode's motion, so it may also stretch others.", "The lines are at their harmonic, transverse frequencies, and a negative one is imaginary. Stability away from Γ wasn't calculated. Intensities are areas, averaged over directions and for a mole of the formula as it's written. A relative one has the largest as 100, and is null where symmetry forbids the line. Only the main shares of the kinetic energy are given.", "The remaining notes are on the crystal's structure and ground state.", "Dy is calculated as trivalent, with its 4f electrons held in the core, so their moment and levels are left out. Its PAW file is pslibrary's, regenerated with an added f projector that was set by agreement with VASP.", "The gap in r²SCAN is usually too narrow, but the 4f levels that are left out, above all Pr's and Tb's, can really lie inside a wide gap, and make the real one narrower still."], "caution": "Some of these results are doubtful; see the notes after them.", "structure": {"cell": {"a": 8.461}, "sites": [["Ba", "8c", 0.25, 0.25, 0.25], ["Dy", "4a", 0, 0, 0], ["Nb", "4b", 0.5, 0.5, 0.5], ["O", "24e", 0.2642, 0, 0]], "relaxed_in": "r²SCAN", "starting_structure": "a calculated one from the Materials Project"}, "values": {"infrared_active_lines": 4, "strongest_line_cm-1": null, "as_calculated_for_the_unstable_structure": {"strongest_line_cm-1": 518, "its_intensity_km_per_mol": 5089, "total_intensity_km_per_mol": 13007, "highest_polar_longitudinal_frequency_cm-1": 702, "lines": [{"frequency_cm-1": -80, "symmetry": "T1g", "relative_intensity": null, "raman_active": false, "kinetic_energy": "O 100%", "motion": "turns NbO₆ groups"}, {"frequency_cm-1": 87, "symmetry": "T1u", "relative_intensity": 46, "raman_active": false, "kinetic_energy": "Ba 50%, O 37%"}, {"frequency_cm-1": 93, "symmetry": "T2g", "relative_intensity": null, "raman_active": true, "kinetic_energy": "Ba 99%"}, {"frequency_cm-1": 165, "symmetry": "T1u", "relative_intensity": 72, "raman_active": false, "kinetic_energy": "Dy 56%, O 38%"}, {"frequency_cm-1": 174, "symmetry": "T2u", "relative_intensity": null, "raman_active": false, "kinetic_energy": "O 100%", "motion": "bends NbO₆ groups"}, {"frequency_cm-1": 291, "symmetry": "T1u", "relative_intensity": 38, "raman_active": false, "kinetic_energy": "Nb 76%"}, {"frequency_cm-1": 373, "symmetry": "T2g", "relative_intensity": null, "raman_active": true, "kinetic_energy": "O 99%", "motion": "bends NbO₆ groups"}, {"frequency_cm-1": 518, "symmetry": "T1u", "relative_intensity": 100, "raman_active": false, "kinetic_energy": "O 97%", "motion": "stretches Nb–O antisymmetrically"}, {"frequency_cm-1": 557, "symmetry": "Eg", "relative_intensity": null, "raman_active": true, "kinetic_energy": "O 100%", "motion": "stretches Nb–O antisymmetrically"}, {"frequency_cm-1": 813, "symmetry": "A1g", "relative_intensity": null, "raman_active": true, "kinetic_energy": "O 100%", "motion": "stretches Nb–O symmetrically"}]}}, "ground_state": {"method": "r²SCAN", "program": "our DFT code", "energy_above_hull_meV_per_atom": 0, "magnetic_order_without_4f_moments": "none"}, "notes_on_the_results": {"notes": ["No line or strength counts as a value, since the structure is unstable.", "The Born charges, as means over directions and each element's atoms, are 2.72 for Ba, 4.87 for Dy, 6.82 for Nb and −2.86 for O. A line's dipole needn't follow from the mean Born charges, since their principal values run from −4.69 to −1.94 for O. A flat surface's strongest phonon polariton, at which the permittivity is −1, lies at 664 cm⁻¹.", "An imaginary frequency means that in r²SCAN the crystal would distort along that vibration. Moving the atoms along the vibration at 80i cm⁻¹ would lower the space group to I4/m, R-3 or C2/m, or further, depending on how its components are combined."]}, "run_times": {"this_property": ["Our DFT code, r²SCAN DFPT Γ-point phonons, permittivity and Born charges with their ground state (10 atoms, 4×4×4 k-mesh, 4×4×4 k-mesh for the field's response in a reduced basis, 8×8×8 k-mesh for the sum of the electric susceptibility): 4.0 min on 4 vCPUs (Intel Xeon)."]}}